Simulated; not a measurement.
{"formula": "TlCoF5", "space_group": "C2/c", "property": "effective masses", "method": {"name": "r²SCAN+U without spin–orbit coupling or phonons, as the bare bands' conductivity masses, averaged over each edge's carriers at 300 K", "program": "The DFT code and BoltzTraP2 26.3.1"}, "notes": ["A carrier's mass is the harmonic mean over directions.", "The distance to the next band is the least at one k-point, among the states within 0.1 eV of the edge.", "Spin–orbit coupling on its heavy atoms can change the masses markedly.", "The moments are held in their order, which a real crystal may have lost at 300 K. Another order, even of nearly the same energy, can halve or double a heavy mass.", "Values are capped at 50 mₑ. A heavier mass is only rough, and the interpolation's noise can make it far too light.", "These masses can depend strongly on the U, and with the same U two codes differed by a quarter in one of our tests. Real carriers in such a crystal may hop as small polarons, which are left out.", "The remaining notes are on the crystal's structure and ground state.", "In our tests on five chlorides and bromides, the gap in r²SCAN with a U was up to 1.5 eV too narrow. We have tested no fluoride, whose gap may be several eV too narrow.", "r²SCAN+U can choose the wrong magnetic order, or give one to a crystal that really has none."], "caution": "Some of these results are doubtful; see the notes after them.", "structure": {"cell": {"a": 8.924, "b": 6.604, "c": 7.523, "beta": 114.23}, "sites": [["Tl", "4e", 0, 0.4485, 0.25], ["Co", "4a", 0, 0, 0], ["F", "4e", 0, 0.1048, 0.25], ["F", "8f", 0.018, 0.3069, 0.9675], ["F", "8f", 0.2437, 0.0401, 0.6311]], "relaxed_in": "r²SCAN+U (U = 2.3 eV on Co)", "starting_structure": "a calculated one from the Alexandria database"}, "values": {"electron_mass_mₑ": 0.58, "electron_masses_by_direction_mₑ": {"at 2° from c": 0.53, "across that direction": 0.62}, "electron_density_of_states_mass_mₑ": 0.58, "effective_density_of_conduction_states_at_300_K_per_cm3": 1.1e+19, "distance_to_the_next_conduction_band_of_its_spin_eV": 1.16, "hole_mass_mₑ": "over 50", "hole_masses_by_direction_mₑ": {"at 20° from [101]": "over 50", "along b": "over 50", "at 9° from [10−1]": "over 50"}, "hole_density_of_states_mass_mₑ": 22, "effective_density_of_valence_states_at_300_K_per_cm3": 2.6e+21, "distance_to_the_next_valence_band_of_its_spin_eV": 0.0}, "ground_state": {"method": "r²SCAN+U", "program": "dft", "energy_above_hull_meV_per_atom": 25, "magnetic_order": "antiferromagnetic"}, "notes_on_the_results": {"notes": ["Holes: 58 mₑ at 20° from [101], 75 along b and 140 at 9° from [10−1], with a harmonic mean of 79. Their density-of-states mass, with all bands and valleys, is 22.3 mₑ. At the edge's own wavevector, the next band of its spin lies 0.05 eV lower. Among the states within 0.1 eV of the edge, that vertical distance falls to zero.", "The magnetic cell is twice as large as the crystal's primitive cell. That folds the bands, so the next band can be the same one, brought from another wavevector.", "A check of the slopes at some points suggests that the interpolation makes the holes about 8% too heavy."], "on_the_method": {"known_error": "We have no test on magnets or on bands as narrow as its holes', whose masses depend strongly on the functional and the U, and whose real carriers often hop as small polarons."}}, "run_times": {"this_property": ["r²SCAN+U single point with band energies, 5 runs (28 atoms, 96 k-points, spin-polarised): from 35 s (bands at 46 k-points) to 1.8 min (bands at 320 k-points) on 16 vCPUs, summing to 5.1 min.", "BoltzTraP2, band interpolation and Boltzmann transport (28 atoms, 10 bands, 219 irreducible k-points): 5 s on 4 vCPUs (AMD EPYC).", "Together these used 82 vCPU-minutes."]}}